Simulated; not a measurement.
{"formula": "Sr2NiPdP2", "space_group": "P-6m2", "property": "orbital make-up of the electronic states", "method": {"name": "r²SCAN, with Löwdin's projections of the states", "program": "our DFT code", "known_error": "In our tests on 61 crystals, our DFT code and VASP agreed within 0.05 eV on a centre and 1 point on a share nine times in ten, but another choice of orbitals often changes a share by 10 to 60% of itself, and typically moves a centre by 0.1 eV, or by 0.3 for an early metal's d and 0.7 for a metal's p."}, "notes": ["Our DFT code projects the states on free atoms' orbitals, made orthogonal by Löwdin's method, and our own script averages over energy, so counts and shares are approximate.", "A shell's centre is the mean energy of the middle 80% of its filled states, over all its element's atoms, and its marks are the means around their 10% and 90% points. Its count includes its share of the bonds, so a formally empty shell has one too.", "Energies are from the Fermi level, and states are counted down to −12 eV, or −17 for P 3p. A shell may have gaps between its marks, so its centre is a mean and needn't be a level. Weight in a distant band can pull a mark far out, and the centre too.", "Densities of states are of both spins, and are converged to about 5%, except beside narrow peaks and in dips. Those at the Fermi level are averaged over about 0.1 eV, so beside a steep edge they take in its tail.", "The rest of the states lies in shells that aren't named, such as most elements' outer s, or in no orbital, as between the atoms. Most metals' empty p shells aren't projected on, so their neighbours' counts and shares take in part of that weight.", "The empty d shell of Sr is projected on for the shares, and not for the counts.", "The d shell of Sr is wide enough to take in part of the neighbours' states, so its weight at the Fermi level can be too high."], "caution": "The crystal's structure or ground state is in some doubt; see the notes after the results.", "structure": {"cell": {"a": 4.036, "c": 8.947}, "sites": [["Sr", "2g", 0, 0, 0.2444], ["Ni", "1c", "1/3", "2/3", 0], ["Pd", "1f", "2/3", "1/3", 0.5], ["P", "1d", "1/3", "2/3", 0.5], ["P", "1e", "2/3", "1/3", 0]], "relaxed_in": "r²SCAN", "starting_structure": "a calculated one from the Open Quantum Materials Database"}, "values": {"filled_shells": {"Ni 3d": {"electrons_per_atom": 9.0, "centre_eV": -1.38, "lower_mark_eV": -3.0, "upper_mark_eV": -0.4}, "Pd 4d": {"electrons_per_atom": 9.4, "centre_eV": -3.38, "lower_mark_eV": -5.0, "upper_mark_eV": -1.4}, "P 3p": {"electrons_per_atom": 4.3, "centre_eV": -2.86, "lower_mark_eV": -4.9, "upper_mark_eV": -0.4}}, "states_at_the_fermi_level_per_eV_per_atom": 0.56, "mean_states_per_eV_per_atom_in_ranges_from_the_fermi_level": {"−1.5 to 0 eV": 1.2, "−0.3 to 0 eV": 0.86, "0 to 0.3 eV": 0.36, "0 to 1.5 eV": 0.27}, "shares_at_the_fermi_level_percent": {"Ni 3d": 40, "P 3p": 32, "Sr 4d": 12, "Pd 4d": 10, "the rest": 6}, "states_at_the_fermi_level_per_eV_per_atom_of_its_element": {"Sr 4d": 0.2, "Ni 3d": 1.35, "Pd 4d": 0.32, "P 3p": 0.53}}, "ground_state": {"method": "r²SCAN", "program": "our DFT code", "energy_above_hull_meV_per_atom": 49, "magnetic_order": "ferromagnetic", "kind_of_order_is_decided_in_this_method": false}, "notes_on_the_results": {"notes": ["Within 1.5 eV of the Fermi level the density of states, per eV and atom and averaged over about 0.1 eV, is highest (2.13) at −1.25 eV. It stays above half of that from −1.58 to −1.02 eV, which reaches beyond those 1.5 eV. Within 1.5 eV of the Fermi level it is lowest (0.18) at +0.75 eV.", "The remaining notes are on the crystal's structure and ground state.", "The magnetic order is undecided, since the lowest states are too close to rank with confidence. DFT often gives a metal weak moments that the real one lacks, so this one's may not be real."]}, "run_times": {"this_property": ["Our DFT code, r²SCAN single point with density of states, 4 runs (6 atoms, 2,888-point k-mesh for the density of states, spin-polarised): from 29 s (400 k-points) to 67 s (1,350 k-points) on 16 vCPUs (AMD EPYC), summing to 3.2 min.", "Of these, the runs added for the analysis of the shells (methods run: r²SCAN) used 27 vCPU-minutes.", "Of these, the runs added for the analysis of the Fermi level (methods run: r²SCAN) used 24 vCPU-minutes.", "A calculation may also rest on runs that weren't added for it."]}}